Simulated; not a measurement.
{"formula": "ZrSi2", "space_group": "Cmcm", "property": "dilute substitutional solute", "of": {"solute": "B", "on_the_site_of": "Si"}, "method": {"name": "r²SCAN supercell, relaxed in a fixed cell and corrected for its strain", "program": "dft", "known_error": "In pure non-magnetic metals, plain r²SCAN missed 22 measured heats of solution by 0.13 eV on average and up to 0.5, 32 changes of volume by 0.6 Å³ and up to 3.8, with transition metals' the worst, and 18 bindings with a vacancy by 0.07 eV and up to 0.2, and all three heats at saturation were 0.3 to 0.7 eV too high; no compound was checked."}, "notes": ["One atom of B took the place of one of Si in a supercell of 54 atoms that repeats every 9.3 Å, and the atoms were relaxed in the fixed cell. Each of two unlike sites was calculated.", "No site between the atoms was calculated, and B usually prefers one in a metal. Each relaxation kept its starting symmetry, so a lower form with less would have been missed. Zero-point motion and the entropy of vibrations are left out.", "An element's sites are numbered in the order in which the structure lists them."], "structure": {"cell": {"a": 3.687, "b": 14.87, "c": 3.666}, "sites": [["Zr", "4c", 0, 0.1059, 0.25], ["Si", "4c", 0, 0.4483, 0.25], ["Si", "4c", 0, 0.7497, 0.25]], "relaxed_in": "r²SCAN", "starting_structure": "a measured one from the Crystallography Open Database"}, "values": {"replaces": "Si", "site": ["Si", "4c", 0, 0.4483, 0.25], "heat_of_solution_from_its_element_eV": 0.25, "chemical_potential_of_the_replaced_atom_for_that_heat_from_its_element_eV": -0.01, "heat_of_solution_at_saturation_eV": 0.87, "change_of_volume_Å3_per_solute_atom": -8.5}, "ground_state": {"method": "r²SCAN", "program": "dft", "energy_above_hull_meV_per_atom": 0, "magnetic_order": "none"}, "notes_on_the_results": {"notes": ["Its heat of solution on Si1 is 0.25 eV, counted from α-rhombohedral B (space group R-3m). That is for the growth of the host that favours the solute most, with a chemical potential, counted from the element at 0 K, of −0.01 eV for Si, in equilibrium with solid ZrSi from the Materials Project. It would be 1.62 eV on Si2. At saturation the heat on Si1 is 0.87 eV, with chemical potentials, counted from the elements at 0 K, of −0.61 eV for B and 0.00 eV for Si, in equilibrium with solid ZrB₂ from the Materials Project. The higher that is, the less dissolves there. The other elements' sites weren't calculated, and may be cheaper.", "Relaxing moves the nearest atoms: 2 Si by 0.14 Å inwards on average; 4 Zr by 0.08 Å inwards on average. By the cell's stress and the host's bulk modulus, each atom of B would shrink the crystal by 8.5 Å³, or 51% of a mean atom's volume. For the fixed cell's strain, 0.02 eV has been taken off its energy there. No moment was put on the solute."]}, "run_times": {"this_property": ["Choice of a supercell: 2 s on 16 vCPUs (Intel Xeon).", "r²SCAN single point, 3 runs (6 atoms, 1,728 k-points): 17 to 21 s each on 4 vCPUs (AMD EPYC), summing to 55 s.", "r²SCAN single point, 4 runs (54 atoms): from 31 s (16 k-points, spin-polarised) to 93 s (192 k-points) on 16 vCPUs (AMD EPYC), summing to 4.0 min.", "r²SCAN relaxation in a fixed cell, 4 runs (54 atoms, 16 k-points): from 19 s (5 steps) to 29 s (6 steps) on 16 vCPUs (AMD EPYC), summing to 95 s.", "Together these used 93 vCPU-minutes.", "Its runs, timed or not, include those on the perfect crystal, but not any shared ones behind its elements' energies and its competing phases."]}}